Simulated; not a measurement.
{"formula": "CaB4O7", "space_group": "P2_1/c", "property": "relaxed structure and ground state", "method": {"name": "HSEsol", "program": "dft", "in_general": "The crystal is relaxed with density functional theory in a plane-wave PAW code, using HSEsol, a hybrid of PBEsol with a quarter of exact exchange at short range, with spin. DFT starts from a learned potential's guess (PET-MAD or PET-OMat) where that lies near the starting structure, and from the starting structure too where the guess goes far. A few collinear magnetic orders are tried wherever a moment survives, and the relaxation keeps the starting symmetry unless such an order lowers it. All this is at 0 K, for perfectly ordered crystals, without zero-point energy, spin–orbit coupling, a Hubbard U or long-range dispersion forces. Here r²SCAN relaxes each crystal first and searches its magnetic orders. HSEsol then relaxes it again on a coarser k-mesh, and its energy is corrected to the usual mesh by the change that r²SCAN shows between the two. In HSE06, where we tested it, that leaves an error of about 2 meV per atom in an insulator, and up to 20 in a metal. Where both functionals give a crystal no moments and a gap of over 0.15 eV, and r²SCAN shows that the coarser mesh displaces its structure, that is corrected in the same way.", "caveats": ["HSEsol keeps HSE06's screening length, which HSE06's authors chose partly by its agreement with 13 solids' measured band gaps, and this crystal may have been among them."]}, "values": {"volume_Å3_per_atom": 9.73, "density_g_per_cm3": 2.78, "formation_energy_eV_per_atom": -2.797, "band_gap_eV": 7.54, "least_direct_gap_eV": 7.54, "magnetic_order": "none"}, "structure": {"cell": {"a": 7.781, "b": 9.813, "c": 14.315, "beta": 121.27}, "sites": [["Ca", "4e", 0.0132, 0.1155, 0.3456], ["Ca", "4e", 0.3575, 0.0815, 0.0615], ["B", "4e", 0.0832, 0.5709, 0.6812], ["B", "4e", 0.1267, 0.7101, 0.5509], ["B", "4e", 0.2237, 0.1096, 0.8013], ["B", "4e", 0.2262, 0.1776, 0.2095], ["B", "4e", 0.2747, 0.6735, 0.8681], ["B", "4e", 0.2895, 0.585, 0.0345], ["B", "4e", 0.3001, 0.109, 0.6521], ["B", "4e", 0.4361, 0.7075, 0.5418], ["O", "4e", 0.008, 0.1489, 0.9257], ["O", "4e", 0.0722, 0.0266, 0.8018], ["O", "4e", 0.1232, 0.6517, 0.0441], ["O", "4e", 0.1543, 0.2478, 0.2639], ["O", "4e", 0.1986, 0.0455, 0.1788], ["O", "4e", 0.2171, 0.5777, 0.9157], ["O", "4e", 0.2162, 0.6719, 0.7607], ["O", "4e", 0.2599, 0.6371, 0.5384], ["O", "4e", 0.2669, 0.0391, 0.7232], ["O", "4e", 0.3091, 0.0552, 0.5689], ["O", "4e", 0.3157, 0.2497, 0.6621], ["O", "4e", 0.389, 0.7187, 0.428], ["O", "4e", 0.4004, 0.1102, 0.9096], ["O", "4e", 0.4669, 0.6639, 0.0922]], "relaxed_in": "HSEsol", "starting_structure": "a measured one from the Crystallography Open Database", "before_relaxation": {"space_group": "P2_1/c", "cell": {"a": 7.85, "b": 9.95, "c": 14.381, "beta": 120.96}, "sites": [["Ca", "4e", 0.0176, 0.1179, 0.3476], ["Ca", "4e", 0.3633, 0.0809, 0.0667], ["B", "4e", 0.083, 0.568, 0.681], ["B", "4e", 0.131, 0.709, 0.551], ["B", "4e", 0.221, 0.108, 0.802], ["B", "4e", 0.224, 0.18, 0.208], ["B", "4e", 0.278, 0.673, 0.869], ["B", "4e", 0.29, 0.586, 0.035], ["B", "4e", 0.303, 0.106, 0.654], ["B", "4e", 0.436, 0.707, 0.541], ["O", "4e", 0.008, 0.147, 0.926], ["O", "4e", 0.069, 0.025, 0.802], ["O", "4e", 0.121, 0.654, 0.044], ["O", "4e", 0.149, 0.25, 0.261], ["O", "4e", 0.197, 0.049, 0.178], ["O", "4e", 0.219, 0.577, 0.916], ["O", "4e", 0.221, 0.668, 0.761], ["O", "4e", 0.259, 0.637, 0.538], ["O", "4e", 0.272, 0.037, 0.725], ["O", "4e", 0.31, 0.054, 0.57], ["O", "4e", 0.317, 0.248, 0.663], ["O", "4e", 0.386, 0.719, 0.426], ["O", "4e", 0.397, 0.11, 0.912], ["O", "4e", 0.471, 0.665, 0.093]]}}, "measured": ["The calculation began from the structure of COD 1531019 (Zayakina and Brovkin, Kristallografiya, 1977)."], "notes_on_the_results": {"notes": ["Relaxed CaB₄O₇: space group P2_1/c, 96 atoms in the primitive cell, 9.73 Å³ per atom, 2.78 g/cm³", "Neighbours: Ca1 has 8 O at 2.32 to 2.87 Å [1 more O at 3.44 Å]. Ca2 has 9 O (7 at 2.24 to 2.57 and 2 at 3.18 to 3.24 Å) [2 more O at 3.59 Å]. B1, B3, B6 and B8 have 4 O at 1.41 to 1.52 Å. B2, B4, B5 and B7 have 3 O at 1.34 to 1.40 Å. O1 and O13 have 2 B at 1.39 to 1.52 Å (116 to 129° apart) and 2 Ca at 2.38 to 2.59 Å. O2, O3, O4, O5, O6, O11 and O12 have 2 B at 1.35 to 1.52 Å (117 to 137° apart) and 1 Ca at 2.32 to 2.57 Å. O7 and O10 have 2 B at 1.34 to 1.46 Å (125 to 129° apart) and 1 Ca at 2.65 to 2.87 Å. O8 has 2 B at 1.35 and 1.51 Å (120° apart) and 1 Ca at 2.24 Å. O9 has 2 B at 1.36 and 1.49 Å (122° apart) and 2 Ca at 2.41 and 3.18 Å. O14 has 2 B at 1.41 and 1.42 Å (110° apart). The shortest Ca–B distance is 2.83 Å and Ca–Ca 3.83 Å.", "Formation energy: −2.797 eV per atom, from fcc Ca (space group Fm-3m), α-rhombohedral B (space group R-3m) and O₂ molecules.", "Magnetism: no moments.", "r²SCAN had relaxed the crystal to 9.88 Å³ per atom.", "Band gap (HSEsol): 7.54 eV, direct, at Γ. On this structure r²SCAN's gap is 6.43 eV, and direct."]}, "run_times": {"this_calculation": ["The learned potential PET-MAD, first guess at the structure, which DFT may not use (96 atoms): 63 s on 4 vCPUs (AMD EPYC).", "r²SCAN single point, 3 runs (96 atoms): from 21 s (12 k-points, spin-polarised) to 40 s (54 k-points) on 16 vCPUs, summing to 89 s.", "r²SCAN single point (96 atoms, 4 k-points): 23 s on 4 vCPUs (Intel Xeon).", "r²SCAN relaxation (96 atoms, 12 k-points, 6 steps): 23 s on 16 vCPUs (AMD EPYC).", "HSEsol relaxation (96 atoms, 4 k-points, 7 steps): 15 min on 32 vCPUs (Intel Xeon).", "r²SCAN single point with band energies, 2 runs (96 atoms, 12 k-points): 23 s (bands at 5 k-points) and 84 s (bands at 55 k-points) on 16 vCPUs.", "HSEsol single point (96 atoms, 8 k-points): 4.0 min on 32 vCPUs (Intel Xeon).", "Together these used 11 vCPU-hours."]}}